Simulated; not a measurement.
{"formula": "ZrMoGa", "space_group": "Imma", "property": "plasma frequency and Fermi velocity", "method": {"name": "r²SCAN", "program": "The DFT code and BoltzTraP2 26.3.1", "known_error": "In our tests on 28 metals, its plasma frequencies missed the measured ones by 13% in the median and were mostly too high, most of all in the magnets Fe and FeSn, at 1.7 and 2.6 times the measured."}, "notes": ["BoltzTraP2 interpolated the bands from 795 irreducible k-points. The sums over the Fermi surface are at 300 K, without spin–orbit coupling. The plasma frequency is Drude's, unscreened. All electrons are taken to have one mean free path λ, which isn't calculated. Correlations that make electrons heavier are left out."], "structure": {"cell": {"a": 5.227, "b": 5.364, "c": 7.523}, "sites": [["Zr", "4e", 0, 0.25, 0.6173], ["Mo", "4c", 0.25, 0.25, 0.25], ["Ga", "4a", 0, 0, 0]], "relaxed_in": "r²SCAN", "starting_structure": "a calculated one from the Alexandria database"}, "values": {"plasma_frequency_eV": 4.32, "rms_fermi_velocity_1e5_m_per_s": 4.19, "resistivity_times_mean_free_path_1e-16_ohm_m2": 11.9, "lowest_plasma_frequency_eV": 4.04, "highest_plasma_frequency_eV": 4.54, "resistivity_times_mean_free_path_along_best_axis_1e-16_ohm_m2": 10.8, "resistivity_times_mean_free_path_along_worst_axis_1e-16_ohm_m2": 13.7}, "ground_state": {"method": "r²SCAN", "program": "dft", "energy_above_hull_meV_per_atom": 89, "magnetic_order": "none"}, "notes_on_the_results": {"notes": ["The plasma frequency is 4.54 eV along a, 4.36 along b and 4.04 along c, with a root mean square of 4.32. On their own k-mesh, these sums have 0.71 states per eV and atom at the Fermi level.", "The resistivity times λ is 10.8 × 10⁻¹⁶ Ω m² along b, 11.4 along a and 13.7 along c, with a harmonic mean of 11.9."]}, "run_times": {"this_property": ["r²SCAN single point with band energies (6 atoms, 432 k-points, bands at 125 k-points): 13 s on 4 vCPUs (AMD EPYC).", "r²SCAN single point with band energies, 4 runs (6 atoms, 432 k-points): from 7 s (bands at 320 k-points) to 13 s (bands at 795 k-points) on 16 vCPUs (AMD EPYC), summing to 37 s.", "BoltzTraP2, band interpolation and Boltzmann transport, 3 runs (6 atoms, 4 bands): from 4 s (125 irreducible k-points) to 6 s (795 irreducible k-points) on 4 vCPUs (Intel Xeon), summing to 15 s.", "Together these used 12 vCPU-minutes."]}}